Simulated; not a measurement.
{"material": "TiSb₂ on 6H-SiC(0001)", "family": "contacts to silicon carbide", "design": {"semiconductor": "6H-SiC", "face": "(0001)", "contact": "TiSb2"}, "name": "TiSb₂ on 6H-SiC(0001)", "semiconductor": "6H-SiC", "semiconductor_face": "(0001)", "contact": "TiSb2", "contact_structure": "relaxed from COD 8100156", "contact_space_group": "I4/mcm", "spin": "none, so any magnetic order is left out", "terminating_element": null, "segregated_element": null, "method": "Periodic cells of alternating semiconductor and contact, each with two interfaces and its own orientation of the contact, which takes the strain. The learned potential PET-MAD chose each cell's endings and arrangement. Our DFT code then relaxed all but the semiconductor's middle in r²SCAN (PAW, 480 eV). A barrier joins r²SCAN's Fermi level to the bulk's HSE06 band edges through the electrostatic potential in that middle, with spin–orbit coupling in the valence edge. It is the named face's, and the interface energy is the mean of that face's and the opposite one's. The interface energy is against the bulk semiconductor and the strained contact, whose strain energy is the learned potential's, at the chemical potentials given, which are in the middle of any range that is left free, and against the pure element for any added atoms. That with no reservoir has each cell at the potentials that favour it least, of those that the two crystals allow. A relaxation has settled once its forces are under 0.12 eV/Å and the next step promises under 0.03 eV, or once they are under 0.35 eV/Å and two steps have gained under 0.03 eV.", "check_against_measurements": {"summary": "This method failed its comparison with measurements on such contacts. Against 8 published barriers of cleanly laid or reacted contacts on bare 6H-SiC, it was 0.39 eV off (root mean square), and 0.18 eV too high on average. Seven more, on oxygen-covered 3C-SiC, were 0.71 eV too low. Over all 15, the difference between two contacts was 0.51 eV off, which is worse than the 0.41 eV of predicting none, and had the right sign in only 12 of 23 pairs that differ by 0.2 eV or more. Most compounds, and interface energies, are unchecked. The calculated gaps are 0.11 to 0.14 eV under the measured ones in Hara's thesis (Kyoto University). So these values are this method's, and aren't known to be a real contact's.", "properties": {}}, "notes": ["on this polar face the barrier is rough, as the potential's slope in the semiconductor's middle is followed in a straight line to the face", "every interface is clean and at 0 K; the search lets the outer 3 to 4 Å of each crystal mix, which for a reactive metal can take up most or all of the contact, as that may be only 11 Å thick", "the search is short and can miss the lowest arrangement, and the barriers have no image lowering or band bending", "the k-mesh is shifted to leave out the zone's centre, so states at a band's very edge aren't sampled; a negative barrier means that the Fermi level lies in the band, and its size is rough", "VASP supplied the band edges' small steps from the k-mesh to the true extrema, and the spin–orbit shift", "the search could add or remove outer atoms, so the element that meets the contact needn't be the one that usually ends this face"], "electron_barrier_eV": 0.83, "hole_barrier_eV": 2.08, "hse06_band_gap_eV": 2.91, "interface_energy_J_per_m2": 1.89, "interface_energy_with_no_reservoir_J_per_m2": 2.2, "values_are": "means over the cells", "cells_without_a_result": 0, "barrier_standard_error_eV": 0.19, "barrier_standard_error_is": "from the 0.27 eV by which such a contact's cells usually scatter", "chemical_potentials_against_the_elements_eV": {"Si": -0.36, "C": -0.36, "Ti": -0.63, "Sb": -0.32}, "cells": [{"contact_face": "(112)", "contact_strains_percent": [-2.5, -4.0], "area_angstrom2": 49.2, "formula": "C54Sb18Si54Ti12", "electron_barrier_eV": 0.89, "hole_barrier_eV": 2.02, "interface_energy_J_per_m2": 1.81, "rough_electron_barrier_at_the_opposite_face_eV": 1.43, "k_mesh": [6, 4, 1], "largest_force_eV_per_angstrom": 0.058, "relaxation_settled": true, "thickest_mixed_layer_angstrom": 0.0, "contact_atoms": 30, "contact_atoms_over_3.6_angstrom_from_the_semiconductors": 18, "structure_from_the_learned_potential": {"lattice_angstrom": [[0.0, 5.329, 0.0], [-9.23, 0.0, 0.0], [-1.544, -0.394, 35.757]], "species": ["Ti", "Ti", "Sb", "Sb", "Sb", "Sb", "Ti", "Ti", "Sb", "Sb", "Ti", "C", "C", "C", "C", "C", "C", "Si", "Si", "Si", "Si", "Si", "Si", "C", "C", "C", "C", "C", "C", "Si", "Si", "Si", "Si", "Si", "Si", "C", "C", "C", "C", "C", "C", "Si", "Si", "Si", "Si", "Si", "Si", "C", "C", "C", "C", "C", "C", "Si", "Si", "Si", "Si", "Si", "Si", "C", "C", "C", "C", "C", "C", "Si", "Si", "Si", "Si", "Si", "Si", "C", "C", "C", "C", "C", "C", "Si", "Si", "Si", "Si", "Si", "Si", "C", "C", "C", "C", "C", "C", "Si", "Si", "Si", "Si", "Si", "Si", "C", "C", "C", "C", "C", "C", "Si", "Si", "Si", "Si", "Si", "Si", "C", "C", "C", "C", "C", "C", "Si", "Si", "Si", "Si", "Si", "Si", "Ti", "Sb", "Sb", "Ti", "Ti", "Sb", "Sb", "Sb", "Ti", "Sb", "Ti", "Sb", "Sb", "Sb", "Ti", "Sb", "Ti", "Sb", "Sb"], "cartesian_positions_angstrom": [[-6.873, 5.217, -15.195], [-2.35, 5.218, -15.194], [-6.01, 2.571, -14.866], [-3.213, 2.572, -14.862], [-9.227, 3.846, -14.426], [-4.609, 5.186, -13.209], [-7.087, 3.793, -12.501], [-2.133, 3.794, -12.499], [-7.753, 1.177, -12.485], [-1.471, 1.176, -12.487], [-4.613, 2.445, -11.945], [-6.139, 3.537, -10.479], [-3.093, 3.537, -10.478], [-0.002, 3.545, -10.45], [-4.616, 0.984, -10.363], [-7.694, 0.871, -10.285], [-1.537, 0.87, -10.286], [-4.616, 4.507, -9.853], [-7.717, 4.404, -9.791], [-1.516, 4.404, -9.79], [-9.231, 1.81, -9.756], [-3.062, 1.793, -9.723], [-6.169, 1.794, -9.722], [-4.616, 4.444, -7.919], [-7.686, 4.427, -7.88], [-1.546, 4.427, -7.88], [-9.231, 1.778, -7.854], [-3.075, 1.783, -7.842], [-6.157, 1.785, -7.842], [-9.231, 5.324, -7.253], [-6.15, 5.324, -7.253], [-3.083, 5.323, -7.252], [-4.616, 2.678, -7.243], [-1.535, 2.664, -7.225], [-7.698, 2.664, -7.225], [-6.153, 5.326, -5.351], [-7.694, 2.664, -5.335], [-3.08, 5.327, -5.351], [-4.617, 2.671, -5.345], [-0.001, -0.004, -5.351], [-1.538, 2.664, -5.335], [-7.692, 4.441, -4.722], [-0.0, 1.773, -4.719], [-4.616, 4.442, -4.721], [-6.153, 1.776, -4.723], [-1.539, 4.442, -4.722], [-3.079, 1.776, -4.723], [-7.692, 4.441, -2.831], [0.0, 1.776, -2.831], [-4.615, 4.441, -2.831], [-6.153, 1.776, -2.831], [-1.538, 4.441, -2.831], [-3.077, 1.776, -2.831], [0.0, 3.553, -2.204], [-1.538, 0.888, -2.204], [-6.153, 3.553, -2.204], [-7.692, 0.888, -2.204], [-3.077, 3.553, -2.204], [-4.615, 0.888, -2.204], [0.0, 3.553, -0.317], [-1.538, 0.888, -0.317], [-6.153, 3.553, -0.317], [-7.692, 0.888, -0.317], [-3.077, 3.553, -0.317], [-4.615, 0.888, -0.317], [-6.153, 5.329, 0.314], [-7.692, 2.664, 0.314], [-3.077, 5.329, 0.314], [-4.615, 2.664, 0.314], [0.0, 0.0, 0.314], [-1.538, 2.664, 0.314], [-6.153, 5.329, 2.206], [-7.692, 2.664, 2.206], [-3.077, 5.329, 2.206], [-4.615, 2.664, 2.206], [0.0, 0.0, 2.206], [-1.538, 2.664, 2.206], [0.0, 3.553, 2.831], [-1.538, 0.888, 2.831], [-6.153, 3.553, 2.831], [-7.692, 0.888, 2.831], [-3.077, 3.553, 2.831], [-4.615, 0.888, 2.831], [0.004, 3.556, 4.722], [-1.538, 0.892, 4.717], [-6.153, 3.548, 4.73], [-7.69, 0.887, 4.723], [-3.08, 3.556, 4.723], [-4.616, 0.887, 4.723], [-7.686, 4.443, 5.354], [0.002, 1.777, 5.34], [-4.62, 4.443, 5.354], [-6.153, 1.768, 5.354], [-1.538, 4.444, 5.334], [-3.078, 1.777, 5.341], [-1.538, 4.445, 7.215], [-9.229, 1.779, 7.23], [-3.079, 1.778, 7.23], [-7.686, 4.447, 7.256], [-4.622, 4.447, 7.257], [-6.154, 1.763, 7.258], [-1.539, 2.676, 7.838], [-7.691, 2.668, 7.858], [-3.066, 5.325, 7.86], [-0.011, 5.327, 7.859], [-4.617, 2.668, 7.859], [-6.154, 5.322, 7.921], [-1.541, 2.676, 9.725], [-3.052, 5.32, 9.748], [-0.027, 5.321, 9.747], [-7.695, 2.671, 9.756], [-4.618, 2.67, 9.758], [-6.156, 5.316, 9.878], [-3.072, 1.778, 10.299], [-0.009, 1.779, 10.301], [-6.157, 1.811, 10.378], [-4.552, 4.427, 10.459], [-7.757, 4.428, 10.458], [-1.538, 4.405, 10.494], [-6.151, 0.044, 12.375], [-3.013, 1.387, 12.86], [-0.073, 1.386, 12.862], [-8.678, 4.079, 12.985], [-3.633, 4.082, 12.991], [-6.154, 2.718, 13.169], [-1.539, 3.916, 14.844], [-7.548, 5.108, 15.37], [-3.884, 2.456, 15.497], [-4.761, 5.107, 15.377], [-8.425, 2.457, 15.498], [-1.538, 0.985, 16.296], [-6.154, 2.449, 17.268], [-2.96, 3.652, 18.057], [-8.481, 0.994, 18.049], [-0.118, 3.654, 18.054], [-3.828, 0.994, 18.046], [-6.154, 4.857, 18.814], [-1.539, 1.006, 19.887]]}, "structure_relaxed_in_r2scan": {"lattice_angstrom": [[0.0, 5.329, 0.0], [-9.23, 0.0, 0.0], [-1.542, -0.333, 35.628]], "species": ["Ti", "Ti", "Sb", "Sb", "Sb", "Sb", "Ti", "Ti", "Sb", "Sb", "Ti", "C", "C", "C", "C", "C", "C", "Si", "Si", "Si", "Si", "Si", "Si", "C", "C", "C", "C", "C", "C", "Si", "Si", "Si", "Si", "Si", "Si", "C", "C", "C", "C", "C", "C", "Si", "Si", "Si", "Si", "Si", "Si", "C", "C", "C", "C", "C", "C", "Si", "Si", "Si", "Si", "Si", "Si", "C", "C", "C", "C", "C", "C", "Si", "Si", "Si", "Si", "Si", "Si", "C", "C", "C", "C", "C", "C", "Si", "Si", "Si", "Si", "Si", "Si", "C", "C", "C", "C", "C", "C", "Si", "Si", "Si", "Si", "Si", "Si", "C", "C", "C", "C", "C", "C", "Si", "Si", "Si", "Si", "Si", "Si", "C", "C", "C", "C", "C", "C", "Si", "Si", "Si", "Si", "Si", "Si", "Ti", "Sb", "Sb", "Ti", "Ti", "Sb", "Sb", "Sb", "Ti", "Sb", "Ti", "Sb", "Sb", "Sb", "Ti", "Sb", "Ti", "Sb", "Sb"], "cartesian_positions_angstrom": [[-6.881, 5.311, -15.094], [-2.344, 5.311, -15.093], [-6.008, 2.656, -14.929], [-3.217, 2.656, -14.927], [-9.228, 3.874, -14.328], [-4.613, 5.25, -13.21], [-7.008, 3.895, -12.527], [-2.217, 3.896, -12.526], [-7.812, 1.253, -12.489], [-1.415, 1.254, -12.49], [-4.613, 2.506, -11.879], [-6.138, 3.518, -10.478], [-3.091, 3.518, -10.478], [-0.0, 3.527, -10.418], [-4.615, 0.963, -10.331], [-7.69, 0.857, -10.305], [-1.54, 0.857, -10.305], [-4.615, 4.497, -9.831], [-7.722, 4.387, -9.791], [-1.508, 4.387, -9.791], [-9.23, 1.796, -9.752], [-3.064, 1.772, -9.722], [-6.166, 1.772, -9.723], [-4.615, 4.436, -7.909], [-7.683, 4.425, -7.882], [-1.548, 4.424, -7.882], [-9.23, 1.769, -7.857], [-3.069, 1.778, -7.844], [-6.162, 1.779, -7.844], [-9.23, 5.317, -7.255], [-6.152, 5.32, -7.25], [-3.079, 5.319, -7.25], [-4.615, 2.668, -7.242], [-1.533, 2.66, -7.226], [-7.697, 2.661, -7.226], [-6.152, 5.324, -5.35], [-7.693, 2.662, -5.336], [-3.078, 5.324, -5.35], [-4.615, 2.666, -5.345], [-0.0, -0.007, -5.352], [-1.537, 2.661, -5.336], [-7.692, 4.438, -4.721], [0.0, 1.771, -4.72], [-4.615, 4.44, -4.72], [-6.153, 1.773, -4.723], [-1.538, 4.437, -4.721], [-3.078, 1.773, -4.723], [-7.692, 4.441, -2.831], [0.0, 1.776, -2.831], [-4.615, 4.441, -2.831], [-6.153, 1.776, -2.831], [-1.538, 4.441, -2.831], [-3.077, 1.776, -2.831], [0.0, 3.553, -2.204], [-1.538, 0.888, -2.204], [-6.153, 3.553, -2.204], [-7.692, 0.888, -2.204], [-3.077, 3.553, -2.204], [-4.615, 0.888, -2.204], [0.0, 3.553, -0.317], [-1.538, 0.888, -0.317], [-6.153, 3.553, -0.317], [-7.692, 0.888, -0.317], [-3.077, 3.553, -0.317], [-4.615, 0.888, -0.317], [-6.153, 5.329, 0.314], [-7.692, 2.664, 0.314], [-3.077, 5.329, 0.314], [-4.615, 2.664, 0.314], [0.0, 0.0, 0.314], [-1.538, 2.664, 0.314], [-6.153, 5.329, 2.206], [-7.692, 2.664, 2.206], [-3.077, 5.329, 2.206], [-4.615, 2.664, 2.206], [0.0, 0.0, 2.206], [-1.538, 2.664, 2.206], [0.0, 3.553, 2.831], [-1.538, 0.888, 2.831], [-6.153, 3.553, 2.831], [-7.692, 0.888, 2.831], [-3.077, 3.553, 2.831], [-4.615, 0.888, 2.831], [0.004, 3.55, 4.722], [-1.538, 0.886, 4.717], [-6.153, 3.544, 4.729], [-7.69, 0.881, 4.723], [-3.081, 3.55, 4.722], [-4.616, 0.881, 4.723], [-7.687, 4.437, 5.353], [0.002, 1.772, 5.342], [-4.619, 4.437, 5.354], [-6.153, 1.764, 5.353], [-1.538, 4.438, 5.336], [-3.078, 1.772, 5.342], [-1.538, 4.433, 7.214], [-9.228, 1.77, 7.23], [-3.079, 1.769, 7.23], [-7.687, 4.435, 7.256], [-4.62, 4.435, 7.256], [-6.154, 1.756, 7.257], [-1.539, 2.664, 7.844], [-7.691, 2.656, 7.865], [-3.065, 5.315, 7.862], [-0.012, 5.315, 7.862], [-4.616, 2.656, 7.866], [-6.154, 5.314, 7.914], [-1.539, 2.651, 9.729], [-3.055, 5.306, 9.747], [-0.022, 5.307, 9.747], [-7.694, 2.653, 9.77], [-4.614, 2.652, 9.77], [-6.154, 5.307, 9.876], [-3.062, 1.754, 10.306], [-0.016, 1.754, 10.306], [-6.154, 1.799, 10.388], [-4.552, 4.421, 10.464], [-7.756, 4.421, 10.464], [-1.539, 4.384, 10.525], [-6.154, 0.034, 12.395], [-2.978, 1.391, 12.87], [-0.102, 1.39, 12.871], [-8.616, 4.07, 13.031], [-3.692, 4.072, 13.031], [-6.154, 2.697, 13.236], [-1.54, 3.968, 14.828], [-7.548, 5.156, 15.39], [-3.878, 2.491, 15.486], [-4.761, 5.156, 15.391], [-8.431, 2.492, 15.486], [-1.54, 1.037, 16.291], [-6.155, 2.53, 17.196], [-2.957, 3.731, 18.032], [-8.479, 1.073, 18.012], [-0.122, 3.732, 18.032], [-3.83, 1.073, 18.012], [-6.155, 4.928, 18.796], [-1.54, 1.113, 19.82]]}}, {"contact_face": "(101)", "contact_strains_percent": [1.1, -4.3], "area_angstrom2": 57.4, "formula": "C63Sb22Si64Ti14", "electron_barrier_eV": 0.76, "hole_barrier_eV": 2.15, "interface_energy_J_per_m2": 1.96, "rough_electron_barrier_at_the_opposite_face_eV": 1.58, "k_mesh": [6, 4, 1], "largest_force_eV_per_angstrom": 0.052, "relaxation_settled": true, "thickest_mixed_layer_angstrom": 0.3, "contact_atoms": 36, "contact_atoms_over_3.6_angstrom_from_the_semiconductors": 20, "structure_from_the_learned_potential": {"lattice_angstrom": [[0.0, 5.329, 0.0], [-10.768, -2.664, 0.0], [1.272, -1.684, 36.699]], "species": ["Sb", "Sb", "Ti", "Ti", "Sb", "Sb", "Sb", "Sb", "Ti", "Si", "Ti", "Ti", "C", "C", "C", "C", "C", "C", "C", "Si", "Si", "Si", "Si", "Si", "Si", "Si", "C", "C", "C", "C", "C", "C", "C", "Si", "Si", "Si", "Si", "Si", "Si", "Si", "C", "C", "C", "C", "C", "C", "C", "Si", "Si", "Si", "Si", "Si", "Si", "Si", "C", "C", "C", "C", "C", "C", "C", "Si", "Si", "Si", "Si", "Si", "Si", "Si", "C", "C", "C", "C", "C", "C", "C", "Si", "Si", "Si", "Si", "Si", "Si", "Si", "C", "C", "C", "C", "C", "C", "C", "Si", "Si", "Si", "Si", "Si", "Si", "Si", "C", "C", "C", "C", "C", "C", "C", "Si", "Si", "Si", "Si", "Si", "Si", "Si", "C", "C", "C", "C", "C", "C", "C", "Si", "Si", "Si", "Si", "Si", "Si", "Si", "C", "C", "C", "C", "C", "C", "C", "Si", "Si", "Si", "Si", "Si", "Si", "Si", "Ti", "Sb", "Sb", "Sb", "Sb", "Ti", "Ti", "Sb", "Sb", "Ti", "Ti", "Sb", "Sb", "Sb", "Sb", "Ti", "Ti", "Sb", "Sb", "Sb", "Sb", "Ti", "Ti", "Sb", "Sb"], "cartesian_positions_angstrom": [[-1.945, -0.32, -15.052], [-7.349, 1.198, -14.643], [-6.484, -1.48, -14.617], [-1.149, 2.354, -14.5], [-4.097, 2.412, -14.145], [-9.437, -1.621, -13.985], [-10.337, 1.074, -12.527], [-4.714, 0.249, -12.498], [-2.462, 3.768, -12.409], [-1.638, 0.894, -12.319], [-7.671, -0.293, -12.219], [-7.822, 2.462, -11.98], [-6.261, 3.549, -10.447], [-9.138, -1.775, -10.417], [-1.516, 0.889, -10.412], [-3.087, 3.55, -10.407], [-7.7, 0.884, -10.357], [-4.631, 0.85, -10.35], [-0.004, 3.554, -10.332], [-10.711, -0.915, -9.833], [-3.08, 1.778, -9.818], [-4.662, -0.952, -9.806], [-6.158, 1.774, -9.784], [-1.557, 4.439, -9.751], [-9.226, 1.785, -9.721], [-7.69, -0.894, -9.654], [-10.757, -0.895, -7.907], [-3.079, 1.767, -7.902], [-4.633, -0.904, -7.89], [-6.152, 1.782, -7.873], [-1.541, 4.441, -7.87], [-9.229, 1.786, -7.841], [-7.692, -0.875, -7.8], [-1.537, 2.652, -7.265], [-3.092, -0.006, -7.259], [-4.612, 2.66, -7.247], [-0.004, 0.007, -7.236], [-6.142, 0.007, -7.226], [-9.243, 0.004, -7.221], [-7.684, 2.664, -7.215], [-9.238, 0.002, -5.334], [-6.15, 0.003, -5.336], [-7.69, 2.662, -5.33], [-3.081, -0.002, -5.356], [-4.613, 2.663, -5.349], [-0.004, 0.003, -5.344], [-1.539, 2.66, -5.36], [-0.005, 1.777, -4.717], [-7.692, -0.886, -4.717], [-9.234, 1.779, -4.716], [-4.613, -0.89, -4.721], [-6.148, 1.777, -4.715], [-1.542, 4.438, -4.728], [-3.076, 1.774, -4.726], [0.0, 1.776, -2.831], [-7.692, -0.888, -2.831], [-9.23, 1.776, -2.831], [-4.615, -0.888, -2.831], [-6.153, 1.776, -2.831], [-1.538, 4.441, -2.831], [-3.077, 1.776, -2.831], [-1.538, 0.888, -2.204], [-9.23, -1.776, -2.204], [0.0, 3.553, -2.204], [-6.153, 3.553, -2.204], [-7.692, 0.888, -2.204], [-3.077, 3.553, -2.204], [-4.615, 0.888, -2.204], [-1.538, 0.888, -0.317], [-9.23, -1.776, -0.317], [0.0, 3.553, -0.317], [-6.153, 3.553, -0.317], [-7.692, 0.888, -0.317], [-3.077, 3.553, -0.317], [-4.615, 0.888, -0.317], [-9.23, 0.0, 0.314], [-6.153, 0.0, 0.314], [-7.692, 2.664, 0.314], [-3.077, 0.0, 0.314], [-4.615, 2.664, 0.314], [0.0, 0.0, 0.314], [-1.538, 2.664, 0.314], [-9.23, 0.0, 2.206], [-6.153, 0.0, 2.206], [-7.692, 2.664, 2.206], [-3.077, 0.0, 2.206], [-4.615, 2.664, 2.206], [0.0, 0.0, 2.206], [-1.538, 2.664, 2.206], [-1.538, 0.888, 2.831], [-9.23, -1.776, 2.831], [0.0, 3.553, 2.831], [-6.153, 3.553, 2.831], [-7.692, 0.888, 2.831], [-3.077, 3.553, 2.831], [-4.615, 0.888, 2.831], [-1.538, 0.887, 4.732], [-9.234, -1.778, 4.725], [-0.003, 3.553, 4.729], [-6.154, 3.56, 4.718], [-7.694, 0.891, 4.72], [-3.073, 3.55, 4.726], [-4.612, 0.889, 4.72], [0.002, 1.778, 5.353], [-7.699, -0.886, 5.342], [-9.232, 1.773, 5.351], [-4.61, -0.889, 5.34], [-6.152, 1.784, 5.328], [-1.54, 4.44, 5.358], [-3.077, 1.774, 5.35], [-6.149, 1.791, 7.205], [-4.61, -0.89, 7.234], [-7.702, -0.884, 7.236], [-9.229, 1.77, 7.25], [-3.08, 1.772, 7.253], [-10.764, -0.886, 7.255], [-1.539, 4.439, 7.267], [-6.153, 0.021, 7.809], [-7.682, 2.66, 7.853], [-4.624, 2.661, 7.868], [-3.084, 0.001, 7.876], [-10.759, 2.671, 7.879], [-1.537, 2.65, 7.88], [-9.235, 0.0, 7.895], [-6.154, 0.045, 9.66], [-7.672, 2.654, 9.74], [-10.765, 2.672, 9.776], [-4.631, 2.659, 9.78], [-1.54, 2.631, 9.781], [-3.098, -0.001, 9.83], [-9.247, -0.008, 9.835], [-7.646, -0.897, 10.274], [-4.684, -0.881, 10.32], [-1.536, 4.414, 10.333], [-9.21, 1.809, 10.393], [-3.092, 1.794, 10.417], [-6.175, 1.758, 10.511], [-0.02, 1.748, 10.537], [-8.949, 0.131, 12.328], [-6.174, -1.01, 12.571], [-0.943, 4.22, 12.791], [-3.277, 1.794, 13.113], [-8.762, 2.75, 13.335], [-6.075, 1.63, 13.31], [-0.447, 1.573, 13.381], [-4.223, -0.634, 15.075], [-9.596, 0.452, 15.137], [-7.069, -0.9, 15.385], [-1.752, 3.21, 15.43], [-6.394, 1.808, 16.042], [-0.929, 0.539, 16.009], [-3.716, 1.849, 17.156], [-9.1, 3.187, 17.254], [-8.286, 0.505, 17.762], [-2.889, 4.546, 17.72], [-5.802, -0.88, 18.142], [-0.414, 3.146, 18.187], [-6.539, 2.066, 19.547], [-1.123, 0.716, 19.514], [-9.404, 1.991, 19.996], [-4.057, 0.644, 19.927], [-8.592, -0.655, 20.536], [-3.242, 3.318, 20.348]]}, "structure_relaxed_in_r2scan": {"lattice_angstrom": [[0.0, 5.329, 0.0], [-10.768, -2.664, 0.0], [1.393, -1.732, 36.679]], "species": ["Sb", "Sb", "Ti", "Ti", "Sb", "Sb", "Sb", "Sb", "Ti", "Si", "Ti", "Ti", "C", "C", "C", "C", "C", "C", "C", "Si", "Si", "Si", "Si", "Si", "Si", "Si", "C", "C", "C", "C", "C", "C", "C", "Si", "Si", "Si", "Si", "Si", "Si", "Si", "C", "C", "C", "C", "C", "C", "C", "Si", "Si", "Si", "Si", "Si", "Si", "Si", "C", "C", "C", "C", "C", "C", "C", "Si", "Si", "Si", "Si", "Si", "Si", "Si", "C", "C", "C", "C", "C", "C", "C", "Si", "Si", "Si", "Si", "Si", "Si", "Si", "C", "C", "C", "C", "C", "C", "C", "Si", "Si", "Si", "Si", "Si", "Si", "Si", "C", "C", "C", "C", "C", "C", "C", "Si", "Si", "Si", "Si", "Si", "Si", "Si", "C", "C", "C", "C", "C", "C", "C", "Si", "Si", "Si", "Si", "Si", "Si", "Si", "C", "C", "C", "C", "C", "C", "C", "Si", "Si", "Si", "Si", "Si", "Si", "Si", "Ti", "Sb", "Sb", "Sb", "Sb", "Ti", "Ti", "Sb", "Sb", "Ti", "Ti", "Sb", "Sb", "Sb", "Sb", "Ti", "Ti", "Sb", "Sb", "Sb", "Sb", "Ti", "Ti", "Sb", "Sb"], "cartesian_positions_angstrom": [[-2.029, -0.318, -15.083], [-7.426, 1.185, -14.714], [-6.547, -1.497, -14.597], [-1.229, 2.328, -14.495], [-4.175, 2.398, -14.143], [-9.545, -1.636, -13.958], [-10.425, 1.092, -12.499], [-4.796, 0.256, -12.476], [-2.559, 3.776, -12.438], [-1.616, 0.827, -12.315], [-7.724, -0.277, -12.268], [-7.801, 2.476, -12.014], [-6.231, 3.551, -10.43], [-9.139, -1.774, -10.41], [-1.5, 0.897, -10.408], [-3.066, 3.548, -10.406], [-7.68, 0.89, -10.364], [-4.623, 0.859, -10.349], [0.02, 3.566, -10.315], [-10.701, -0.906, -9.821], [-3.062, 1.783, -9.812], [-4.642, -0.944, -9.8], [-6.151, 1.783, -9.774], [-1.543, 4.442, -9.759], [-9.204, 1.794, -9.722], [-7.673, -0.889, -9.676], [-10.749, -0.892, -7.9], [-3.072, 1.766, -7.899], [-4.622, -0.903, -7.887], [-6.144, 1.782, -7.866], [-1.533, 4.443, -7.871], [-9.219, 1.784, -7.841], [-7.685, -0.877, -7.813], [-1.53, 2.656, -7.267], [-3.081, -0.006, -7.26], [-4.606, 2.66, -7.247], [0.004, 0.007, -7.241], [-6.138, 0.005, -7.231], [-9.23, 0.003, -7.225], [-7.676, 2.666, -7.218], [-9.232, 0.001, -5.334], [-6.145, 0.002, -5.337], [-7.686, 2.663, -5.33], [-3.076, -0.001, -5.355], [-4.607, 2.663, -5.347], [0.001, 0.003, -5.344], [-1.534, 2.662, -5.36], [-0.001, 1.777, -4.721], [-7.688, -0.886, -4.719], [-9.229, 1.778, -4.718], [-4.609, -0.89, -4.723], [-6.145, 1.777, -4.718], [-1.538, 4.439, -4.729], [-3.072, 1.774, -4.728], [0.0, 1.776, -2.831], [-7.692, -0.888, -2.831], [-9.23, 1.776, -2.831], [-4.615, -0.888, -2.831], [-6.153, 1.776, -2.831], [-1.538, 4.441, -2.831], [-3.077, 1.776, -2.831], [-1.538, 0.888, -2.204], [-9.23, -1.776, -2.204], [0.0, 3.553, -2.204], [-6.153, 3.553, -2.204], [-7.692, 0.888, -2.204], [-3.077, 3.553, -2.204], [-4.615, 0.888, -2.204], [-1.538, 0.888, -0.317], [-9.23, -1.776, -0.317], [0.0, 3.553, -0.317], [-6.153, 3.553, -0.317], [-7.692, 0.888, -0.317], [-3.077, 3.553, -0.317], [-4.615, 0.888, -0.317], [-9.23, 0.0, 0.314], [-6.153, 0.0, 0.314], [-7.692, 2.664, 0.314], [-3.077, 0.0, 0.314], [-4.615, 2.664, 0.314], [0.0, 0.0, 0.314], [-1.538, 2.664, 0.314], [-9.23, 0.0, 2.206], [-6.153, 0.0, 2.206], [-7.692, 2.664, 2.206], [-3.077, 0.0, 2.206], [-4.615, 2.664, 2.206], [0.0, 0.0, 2.206], [-1.538, 2.664, 2.206], [-1.538, 0.888, 2.831], [-9.23, -1.776, 2.831], [0.0, 3.553, 2.831], [-6.153, 3.553, 2.831], [-7.692, 0.888, 2.831], [-3.077, 3.553, 2.831], [-4.615, 0.888, 2.831], [-1.54, 0.889, 4.732], [-9.238, -1.776, 4.723], [-0.006, 3.554, 4.729], [-6.158, 3.563, 4.716], [-7.697, 0.894, 4.719], [-3.077, 3.552, 4.725], [-4.616, 0.892, 4.72], [-0.002, 1.781, 5.356], [-7.704, -0.883, 5.338], [-9.237, 1.776, 5.35], [-4.614, -0.887, 5.339], [-6.156, 1.788, 5.327], [-1.544, 4.442, 5.358], [-3.081, 1.776, 5.352], [-6.157, 1.794, 7.203], [-4.617, -0.888, 7.23], [-7.708, -0.881, 7.227], [-9.238, 1.776, 7.25], [-3.086, 1.777, 7.252], [-10.771, -0.88, 7.258], [-1.548, 4.443, 7.266], [-6.162, 0.023, 7.805], [-7.69, 2.665, 7.85], [-4.631, 2.662, 7.871], [-3.092, 0.005, 7.88], [-10.772, 2.677, 7.884], [-1.546, 2.656, 7.889], [-9.236, 0.005, 7.895], [-6.168, 0.035, 9.652], [-7.691, 2.658, 9.737], [-10.788, 2.677, 9.778], [-4.645, 2.658, 9.784], [-1.555, 2.643, 9.784], [-3.11, 0.003, 9.84], [-9.24, -0.002, 9.848], [-7.644, -0.907, 10.281], [-4.695, -0.883, 10.297], [-1.55, 4.414, 10.364], [-9.238, 1.826, 10.384], [-3.103, 1.8, 10.427], [-6.19, 1.753, 10.513], [-0.038, 1.761, 10.555], [-8.923, 0.207, 12.31], [-6.104, -0.967, 12.566], [-0.952, 4.289, 12.821], [-3.274, 1.799, 13.143], [-8.744, 2.817, 13.329], [-6.1, 1.693, 13.283], [-0.364, 1.639, 13.391], [-4.131, -0.708, 15.119], [-9.548, 0.421, 15.152], [-6.986, -0.923, 15.275], [-1.725, 3.143, 15.46], [-6.375, 1.785, 16.036], [-0.888, 0.469, 15.996], [-3.71, 1.786, 17.174], [-9.092, 3.161, 17.309], [-8.251, 0.493, 17.767], [-2.855, 4.492, 17.733], [-5.78, -0.922, 18.105], [-0.375, 3.092, 18.157], [-6.529, 2.032, 19.568], [-1.087, 0.656, 19.493], [-9.381, 1.929, 19.999], [-4.034, 0.596, 19.92], [-8.565, -0.708, 20.528], [-3.206, 3.274, 20.32]]}}], "notes_on_the_results": {"notes": ["the search could add or remove atoms at the chemical potentials given, as if from a reservoir, and the interface energy includes what that gained; had the two crystals been their only source, with pure elements left over, the same cells would give 2.20 J/m², or less if those elements reacted in turn"]}, "run_times": ["structure search with the learned potential PET-MAD, 2 runs (138 to 163 atoms): 631 to 848 s each on 16 vCPUs (AMD EPYC).", "r²SCAN relaxation in our DFT code, 2 runs (138 to 163 atoms): 283 to 301 s each on 16 vCPUs (Intel Xeon).", "r²SCAN single point in our DFT code (138 atoms): 559 s on 16 vCPUs (Intel Xeon).", "r²SCAN single point in our DFT code (163 atoms): 267 s on 16 vCPUs (Intel Xeon)."]}